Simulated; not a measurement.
{"formula": "Sr3SbBO3", "space_group": "P6_3/mmc", "property": "lattice thermal conductivity", "of": {"temperature_K": 300}, "method": {"name": "the phonons' Boltzmann equation with three-phonon, four-phonon and isotope scattering, and wave-like tunnelling between branches, on forces from r²SCAN", "program": "The DFT code, phono3py 4.13 and FourPhonon 1.3, with our own scripts for the force constants", "known_error": "In our test of r²SCAN near 300 K on 44 crystals that are bonded in three dimensions, it lay typically 13% above single crystals' measured values and 50% above polycrystals', and one in ten was off by a factor of 2."}, "notes": ["The crystal is taken as perfectly ordered, and any mixing of its elements on one kind of site, as in a solid solution, would usually lower the conductivity, and greatly if their masses differ widely.", "The conductivity is a mean over directions, for the perfect lattice as it is at 0 K, whether or not that survives to this temperature.", "The force constants were fitted to the forces in 54 randomly displaced supercells, with Born charges found by perturbation theory with r²SCAN.", "The strongest bonds set the cubic forces' share, which says little of a loosely held atom.", "The carriers' medians are weighted by the heat that each mode carries, and that of the free path needn't be the product of the other two. These medians follow whichever modes still carry the heat, so more scattering can raise them.", "Branches are counted from the lowest at each wavevector.", "The phonons' mesh has 605 wavevectors, and a listed mode's share of the heat is that of all its equivalent wavevectors together. The modes nearest Γ also stand for the longer waves that the mesh misses, so their shares, and those of the lowest frequencies, depend on the mesh.", "Tunnelling between branches is in the conductivity, and is left out of the shares of the heat and of the medians.", "The grains' walls are taken to scatter every phonon. The values by axis within one grain have the bulk crystal's tunnelling.", "An element's sites are numbered in the order in which the structure lists them.", "Wavevectors q are in the reciprocal axes of the conventional cell.", "The values leave out spin–orbit coupling.", "The remaining notes are on the crystal's structure and ground state.", "The gap in r²SCAN is typically 20 to 30% too narrow, by our tests.", "With spin–orbit coupling a gap in r²SCAN is usually too narrow, so it needn't be nearer the real one than the gap without."], "values": {"conductivity_W_per_m_K": 3.0, "conductivity_by_axis_W_per_m_K": {"a": 3.0, "b": 3.0, "c": 2.9}, "isotopically_pure_conductivity_W_per_m_K": 3.0, "conductivity_in_100_nm_grains_W_per_m_K": 2.2, "conductivity_by_axis_within_one_100_nm_grain_W_per_m_K": {"a": 2.3, "b": 2.3, "c": 2.1}, "frequency_below_which_heat_is_carried_in_100_nm_grains_cm-1": {"50%": 66, "90%": 172}, "percent_of_heat_by_the_lowest_three_branches_in_100_nm_grains": 46, "lattice_thermal_diffusivity_mm2_per_s": 1.9, "isochoric_heat_capacity_MJ_per_m3_K": 1.55, "heat_carriers": {"median_free_path_nm": 24, "median_speed_km_per_s": 2.4, "median_lifetime_ps": 10, "percent_of_heat_capacity_that_carries_half_the_heat": 1.5}, "frequency_below_which_heat_is_carried_cm-1": {"50%": 56, "90%": 143}, "percent_of_heat_by_frequency_cm-1": {"0 to 25": 16, "25 to 50": 25, "50 to 75": 28, "75 to 100": 15, "100 to 125": 3, "125 to 150": 3, "150 to 175": 2, "175 to 200": 1, "200 to 225": 2, "over 225": 4}, "percent_of_heat_by_branch": {"1": 20, "2": 17, "3": 17, "4": 7, "5": 9, "6": 6, "7 to 48": 23}, "modes_that_carry_the_most_heat": [{"branch": 3, "at": "q = (1/11, 0, 1/5)", "equivalent_wavevectors": 12, "frequency_cm-1": 40, "speed_km_per_s": 4.7, "lifetime_ps": 18, "percent_of_heat": 5.2}, {"branch": 3, "at": "q = (1/11, 0, 0)", "equivalent_wavevectors": 6, "frequency_cm-1": 35, "speed_km_per_s": 5.0, "lifetime_ps": 18, "percent_of_heat": 3.6}, {"branch": 2, "at": "q = (1/11, 0, 0)", "equivalent_wavevectors": 6, "frequency_cm-1": 21, "speed_km_per_s": 3.0, "lifetime_ps": 46, "percent_of_heat": 3.6}, {"branch": 1, "at": "q = (1/11, 0, 1/5)", "equivalent_wavevectors": 12, "frequency_cm-1": 23, "speed_km_per_s": 2.7, "lifetime_ps": 27, "percent_of_heat": 2.7}, {"branch": 1, "at": "q = (1/11, 0, 0)", "equivalent_wavevectors": 6, "frequency_cm-1": 18, "speed_km_per_s": 2.7, "lifetime_ps": 43, "percent_of_heat": 2.7}, {"branch": 2, "at": "q = (1/11, 0, 1/5)", "equivalent_wavevectors": 12, "frequency_cm-1": 24, "speed_km_per_s": 2.9, "lifetime_ps": 23, "percent_of_heat": 2.6}, {"branch": 5, "at": "q = (1/11, 0, 2/5)", "equivalent_wavevectors": 12, "frequency_cm-1": 53, "speed_km_per_s": 4.2, "lifetime_ps": 11, "percent_of_heat": 2.1}, {"branch": 3, "at": "q = (0, 0, 1/5)", "equivalent_wavevectors": 2, "frequency_cm-1": 21, "speed_km_per_s": 4.3, "lifetime_ps": 52, "percent_of_heat": 2.1}], "heat_capacity_weighted_anharmonic_linewidth_percent_of_frequency": 2.3, "cubic_forces_at_classical_thermal_displacements_percent_of_harmonic": 15, "four_phonon_percent_of_heat_carrying_phonons_scattering": 8, "tunnelling_percent_of_conductivity": 5}, "structure": {"cell": {"a": 5.344, "c": 13.673}, "sites": [["Sr", "2b", 0, 0, 0.25], ["Sr", "4f", "1/3", "2/3", 0.6112], ["Sb", "2a", 0, 0, 0], ["B", "2c", "1/3", "2/3", 0.25], ["O", "6h", 0.4829, 0.9658, 0.25]], "relaxed_in": "r²SCAN", "starting_structure": "a calculated one, made by putting other elements into a structure from the Materials Project or the Crystallography Open Database and relaxing it with the learned potential PET-OMat"}, "ground_state": {"method": "r²SCAN", "program": "dft", "energy_above_hull_meV_per_atom": 0, "magnetic_order": "none"}, "notes_on_the_results": {"notes": ["The conductivity would be 10% higher without four-phonon scattering, and unchanged in the relaxation-time approximation.", "Our own correction for the longest sound waves, which phono3py's mesh samples poorly, gives 10% of the conductivity.", "Tunnelling isn't calculated again for the mean values without four-phonon scattering, with one isotope of each element and in grains, but is held at 0.14 W/(m K).", "By the fitted force constants, the lowest optical mode at Γ is 60 cm⁻¹, moving the atoms mostly perpendicular to c, with 81% of its kinetic energy on Sr (43% on Sr2 and 38% on Sr1) and 15% on O; and the lowest mode of the waves that double the cell, at A, is 33 cm⁻¹, moving the atoms mostly perpendicular to c, with 60% of its kinetic energy on Sr (39% on Sr2 and 21% on Sr1), 27% on Sb and 10% on O. Under 40 cm⁻¹ the fit can be off by tens of cm⁻¹, and can hide a weak instability.", "A separate calculation of its harmonic spectrum, by frozen waves, found no imaginary mode at its own wavevectors."]}, "run_times": {"this_property": ["Drawing of randomly displaced supercells: 1 s on 4 vCPUs (Intel Xeon).", "r²SCAN single point, 48 runs: from 7 s (80 atoms, 2 k-points) to 32 s (80 atoms, 2×2×2 k-mesh) on 16 vCPUs (AMD EPYC), summing to 12 min.", "r²SCAN single point, 10 runs (48 atoms): from 18 s (3 k-points) to 28 s (4 k-points) on 4 vCPUs (AMD EPYC), summing to 3.8 min.", "r²SCAN DFPT permittivity and Born charges with their ground state (16 atoms, 50 k-points, further k-points of its own for the field's response): 62 s on 4 vCPUs (AMD EPYC).", "phono3py and FourPhonon, phonon Boltzmann transport with three-phonon scattering and randomly sampled four-phonon processes, after a fit of force constants to given forces (16 atoms, 605 three-phonon q-points): 3.0 min on 16 vCPUs (Intel Xeon).", "Together these used 4.3 vCPU-hours."]}}